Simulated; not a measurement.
{"formula": "Ta4SnB3", "space_group": "P6_3/mmc", "property": "electric field gradients and quadrupole couplings", "method": {"name": "r²SCAN", "program": "dft", "known_error": "In our tests on 74 crystals, 83 quadrupole couplings of various elements lay typically 10% from the measured ones, and within 25% four times in five, though small ones can be far off."}, "notes": ["The gradients are for atoms at rest. Vzz is the tensor's principal value of largest size. A coupling is the size of eQVzz/h, for the isotope's tabulated quadrupole moment Q (Stone, IAEA, INDC(NDS)-0833, 2021). A site's number counts its element's sites in the structure's order.", "Spin–orbit coupling is left out, which can move the gradients at and beside Ta and Sn. In our tests it moved some heavy elements' by next to nothing, and Bi's in Bi₂Se₃ by over half.", "The remaining notes are on the crystal's structure and ground state.", "r²SCAN puts grey tin, the reference for Sn, about 0.1 eV per atom too far below white tin, the metal (against the real difference in Mehl et al., arXiv:2010.07168). So a metal's formation energy can be about 0.1 eV too high for each Sn atom, as our fit to measured intermetallics also finds, with a wide scatter. That changes its energy above the hull only where elemental Sn is a competing phase."], "caution": "Some of these results are doubtful; see the notes after them.", "values": {"sites": {"Ta1": {"Vzz_1e21_V_per_m2": 11.1, "asymmetry": 0.0, "isotope": "181Ta", "quadrupole_coupling_size_MHz": 847, "highest_NQR_line_MHz": 182}, "Ta2": {"Vzz_1e21_V_per_m2": -1.38, "asymmetry": 0.0, "isotope": "181Ta", "quadrupole_coupling_size_MHz": 106, "highest_NQR_line_MHz": 22.7}, "Sn": {"Vzz_1e21_V_per_m2": -23.6, "asymmetry": 0.0}, "B1": {"Vzz_1e21_V_per_m2": 0.28, "asymmetry": 0.0, "Vzz_axis": "along c", "isotope": "11B", "quadrupole_coupling_size_MHz": 0.274, "highest_NQR_line_MHz": 0.137}, "B2": {"Vzz_1e21_V_per_m2": 0.13, "asymmetry": 0.0, "Vzz_axis": "along c", "isotope": "11B", "quadrupole_coupling_size_MHz": 0.126, "highest_NQR_line_MHz": 0.063}}}, "structure": {"cell": {"a": 3.271, "c": 24.327}, "sites": [["Ta", "4e", 0, 0, 0.1567], ["Ta", "4f", "1/3", "2/3", 0.0526], ["Sn", "2c", "1/3", "2/3", 0.25], ["B", "2a", 0, 0, 0], ["B", "4f", "1/3", "2/3", 0.6083]], "relaxed_in": "r²SCAN", "starting_structure": "a calculated one from the Open Quantum Materials Database"}, "ground_state": {"method": "r²SCAN", "program": "dft", "energy_above_hull_meV_per_atom": 102, "magnetic_order": "none"}, "notes_on_the_results": {"notes": ["By Löwdin's projections, B1's p orbital along the axis of Vzz holds 0.87 electrons, and the two across it 0.92 each on average; B2's p orbital along the axis of Vzz holds 0.91 electrons, and the two across it 0.91 each on average. These counts move charge from anions to cations, so they compare only between sites with like neighbours, and to about 0.03 electron. In our tests an imbalance of under 0.2 electron followed the gradient poorly.", "At Ta1, Ta2 and Sn, a coarser mesh of k-points may change the gradient by up to a quarter, or by 0.04 × 10²¹ V/m² where it is small."]}, "run_times": {"this_property": ["r²SCAN single point with electric field gradients (16 atoms, 1,083 k-points): 14 s on 16 vCPUs (Intel Xeon).", "r²SCAN single point with electric field gradients (16 atoms, 450 k-points): 35 s on 4 vCPUs (Intel Xeon).", "r²SCAN single point (16 atoms, 450 k-points): 51 s on 4 vCPUs (Intel Xeon).", "Together these used 9.5 vCPU-minutes."]}}